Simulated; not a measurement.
{"series": "Ions by the loss of Br from MCl2Br, in the gas", "what_changes": "the central atom, M", "about": "These values are gathered from the members' own records, and the series may have further members that aren't given here. A pair of members is compared in the methods that have both. The methods disagree on it if two put it in opposite orders, each by more than any stated margin, and it's otherwise too close to tell if one is within that margin. Signs are counted likewise. A percentage is null where the mean size is within the margin. Agreement between methods doesn't show that they're right.", "quantities": [{"quantity": "the threshold at 0 K of dissociative attachment, with the electron on what is lost, in eV", "methods_and_checks": ["A threshold is the least energy that an electron has to bring for the parts at rest, with no barrier or resonance calculated, and a negative one means that the step gives out energy. Single points in PySCF, in a triple-zeta basis with diffuse functions (quadruple zeta for CCSD(T)), on ωB97X-D3(BJ) structures, with a shared spin–orbit shift and, unless the value is vertical, zero-point energy. A member may never have been made. Each ion has the lowest form that any start reached. Other isomers weren't searched for, and may lie lower. Thresholds of attachment aren't checked against measurements."], "members": [{"member": "e⁻ + ScCl2Br → ScCl2 + Br⁻", "note": "ωB97M-V is 0.40 eV from CCSD(T) for this value, so the main value is unsure.", "ωB97M-V": 1.11, "PBE0-D3(BJ)": 1.29, "r²SCAN-D4": 1.31, "B2GP-PLYP-D3(BJ)": 1.43, "CCSD(T)": 1.51}, {"member": "e⁻ + YCl2Br → YCl2 + Br⁻", "ωB97M-V": 1.38, "PBE0-D3(BJ)": 1.34, "r²SCAN-D4": 1.37, "B2GP-PLYP-D3(BJ)": 1.38, "CCSD(T)": 1.38}, {"member": "e⁻ + LaCl2Br → LaCl2 + Br⁻", "ωB97M-V": 1.45, "PBE0-D3(BJ)": 1.36, "r²SCAN-D4": 1.33, "B2GP-PLYP-D3(BJ)": 1.42, "CCSD(T)": 1.38}, {"member": "e⁻ + TiCl2Br → TiCl2 + Br⁻", "ωB97M-V": 0.4, "PBE0-D3(BJ)": 0.55, "r²SCAN-D4": 0.73, "B2GP-PLYP-D3(BJ)": 0.6, "CCSD(T)": 0.62}, {"member": "e⁻ + ZrCl2Br → ZrCl2 + Br⁻", "ωB97M-V": 1.28, "PBE0-D3(BJ)": 1.3, "r²SCAN-D4": 1.32, "B2GP-PLYP-D3(BJ)": 1.42, "CCSD(T)": 1.34}, {"member": "e⁻ + HfCl2Br → HfCl2 + Br⁻", "note": "In the reference determinant of CCSD(T), HfCl2 is a mixture of spins (⟨S²⟩ is 0.51, against 0.00 for a pure singlet), which makes CCSD(T) and B2GP-PLYP-D3(BJ) less sure.", "ωB97M-V": 1.04, "PBE0-D3(BJ)": 1.31, "r²SCAN-D4": 1.42, "B2GP-PLYP-D3(BJ)": 1.33, "CCSD(T)": 1.15}, {"member": "e⁻ + TaCl2Br → TaCl2 + Br⁻", "note": "The methods disagree on the spin of TaCl2Br: the singlet is lower in ωB97M-V, by up to 0.04 eV. The relaxed TaCl2Br is taken as the triplet in every method. The methods disagree on the spin of TaCl2: the doublet is lower in ωB97M-V, by up to 0.03 eV. The relaxed TaCl2 is taken as the quartet in every method.", "ωB97M-V": 0.81, "PBE0-D3(BJ)": 0.8, "r²SCAN-D4": 0.83, "B2GP-PLYP-D3(BJ)": 0.89, "CCSD(T)": 0.72}, {"member": "e⁻ + MoCl2Br → MoCl2 + Br⁻", "ωB97M-V": 0.0, "PBE0-D3(BJ)": 0.09, "r²SCAN-D4": 0.13, "B2GP-PLYP-D3(BJ)": 0.19, "CCSD(T)": 0.05}, {"member": "e⁻ + WCl2Br → WCl2 + Br⁻", "note": "The triplet of WCl2 lies too close to its quintet to be sure of its spin.", "ωB97M-V": 0.51, "PBE0-D3(BJ)": 0.56, "r²SCAN-D4": 0.58, "B2GP-PLYP-D3(BJ)": 0.69, "CCSD(T)": 0.49}, {"member": "e⁻ + RuCl2Br → RuCl2 + Br⁻", "ωB97M-V": -1.49, "PBE0-D3(BJ)": -1.27, "r²SCAN-D4": -0.99, "B2GP-PLYP-D3(BJ)": -1.23, "CCSD(T)": -1.38}, {"member": "e⁻ + CoCl2Br → CoCl2 + Br⁻", "ωB97M-V": -2.25, "PBE0-D3(BJ)": -1.84, "r²SCAN-D4": -1.3, "B2GP-PLYP-D3(BJ)": -2.08, "CCSD(T)": -1.99}, {"member": "e⁻ + RhCl2Br → RhCl2 + Br⁻", "note": "The methods disagree on the spin of RhCl2Br: the triplet is lower in PBE0-D3(BJ) and r²SCAN-D4, by up to 0.27 eV. The relaxed RhCl2Br is taken as the singlet in every method. The methods disagree on the spin of RhCl2Br: the quintet is lower in r²SCAN-D4, by up to 0.03 eV. The relaxed RhCl2Br is taken as the singlet in every method.", "ωB97M-V": -1.81, "PBE0-D3(BJ)": -1.68, "r²SCAN-D4": -1.43, "B2GP-PLYP-D3(BJ)": -1.35, "CCSD(T)": -1.61}, {"member": "e⁻ + IrCl2Br → IrCl2 + Br⁻", "ωB97M-V": -1.42, "PBE0-D3(BJ)": -1.13, "r²SCAN-D4": -1.04, "B2GP-PLYP-D3(BJ)": -1.13, "CCSD(T)": -1.29}, {"member": "e⁻ + BCl2Br → BCl2 + Br⁻", "ωB97M-V": 1.05, "PBE0-D3(BJ)": 0.97, "r²SCAN-D4": 0.84, "B2GP-PLYP-D3(BJ)": 0.98, "CCSD(T)": 0.97}, {"member": "e⁻ + AlCl2Br → AlCl2 + Br⁻", "ωB97M-V": 1.0, "PBE0-D3(BJ)": 0.88, "r²SCAN-D4": 0.86, "B2GP-PLYP-D3(BJ)": 0.96, "CCSD(T)": 0.99}, {"member": "e⁻ + GaCl2Br → GaCl2 + Br⁻", "ωB97M-V": 0.23, "PBE0-D3(BJ)": 0.25, "r²SCAN-D4": 0.21, "B2GP-PLYP-D3(BJ)": 0.32, "CCSD(T)": 0.32}, {"member": "e⁻ + InCl2Br → InCl2 + Br⁻", "ωB97M-V": -0.1, "PBE0-D3(BJ)": -0.13, "r²SCAN-D4": -0.18, "B2GP-PLYP-D3(BJ)": -0.08, "CCSD(T)": -0.07}, {"member": "e⁻ + CCl2Br → CCl2 + Br⁻", "ωB97M-V": -1.12, "PBE0-D3(BJ)": -0.8, "r²SCAN-D4": -0.88, "B2GP-PLYP-D3(BJ)": -0.97, "CCSD(T)": -1.14}, {"member": "e⁻ + SiCl2Br → SiCl2 + Br⁻", "ωB97M-V": -1.29, "PBE0-D3(BJ)": -0.93, "r²SCAN-D4": -0.85, "B2GP-PLYP-D3(BJ)": -1.07, "CCSD(T)": -1.2}, {"member": "e⁻ + GeCl2Br → GeCl2 + Br⁻", "ωB97M-V": -1.97, "PBE0-D3(BJ)": -1.75, "r²SCAN-D4": -1.71, "B2GP-PLYP-D3(BJ)": -1.84, "CCSD(T)": -1.94}, {"member": "e⁻ + SnCl2Br → SnCl2 + Br⁻", "ωB97M-V": -1.96, "PBE0-D3(BJ)": -1.82, "r²SCAN-D4": -1.78, "B2GP-PLYP-D3(BJ)": -1.95, "CCSD(T)": -2.0}, {"member": "e⁻ + NCl2Br → NCl2 + Br⁻", "ωB97M-V": -2.27, "PBE0-D3(BJ)": -2.33, "r²SCAN-D4": -2.43, "B2GP-PLYP-D3(BJ)": -2.24, "CCSD(T)": -2.22}, {"member": "e⁻ + PCl2Br → PCl2 + Br⁻", "ωB97M-V": -0.65, "PBE0-D3(BJ)": -0.65, "r²SCAN-D4": -0.71, "B2GP-PLYP-D3(BJ)": -0.68, "CCSD(T)": -0.7}, {"member": "e⁻ + AsCl2Br → AsCl2 + Br⁻", "ωB97M-V": -0.75, "PBE0-D3(BJ)": -0.65, "r²SCAN-D4": -0.69, "B2GP-PLYP-D3(BJ)": -0.67, "CCSD(T)": -0.73}, {"member": "e⁻ + SbCl2Br → SbCl2 + Br⁻", "ωB97M-V": -0.54, "PBE0-D3(BJ)": -0.44, "r²SCAN-D4": -0.47, "B2GP-PLYP-D3(BJ)": -0.44, "CCSD(T)": -0.49}], "agreement": {"margin": 0.05, "all methods": {"on_each_member's_sign": {"agree": 24, "disagree": 0, "too_close_to_tell": 1}, "on_each_pair's_order": {"agree": 276, "disagree": 10, "too_close_to_tell": 14}}, "PBE0-D3(BJ) against ωB97M-V": {"on_each_member's_sign": {"agree": 24, "disagree": 0, "too_close_to_tell": 1}, "on_each_pair's_order": {"agree": 284, "disagree": 0, "too_close_to_tell": 16}, "mean_difference": 0.106, "mean_absolute_difference_as_percent_of_the_mean_size": 12.6, "mean_absolute_difference_in_changes_between_members_as_percent_of_their_mean_size": 11.7}, "r²SCAN-D4 against ωB97M-V": {"on_each_member's_sign": {"agree": 24, "disagree": 0, "too_close_to_tell": 1}, "on_each_pair's_order": {"agree": 277, "disagree": 7, "too_close_to_tell": 16}, "mean_difference": 0.153, "mean_absolute_difference_as_percent_of_the_mean_size": 19.5, "mean_absolute_difference_in_changes_between_members_as_percent_of_their_mean_size": 19.5}, "B2GP-PLYP-D3(BJ) against ωB97M-V": {"on_each_member's_sign": {"agree": 24, "disagree": 0, "too_close_to_tell": 1}, "on_each_pair's_order": {"agree": 287, "disagree": 0, "too_close_to_tell": 13}, "mean_difference": 0.13, "mean_absolute_difference_as_percent_of_the_mean_size": 12.8, "mean_absolute_difference_in_changes_between_members_as_percent_of_their_mean_size": 10.2}, "CCSD(T) against ωB97M-V": {"on_each_member's_sign": {"agree": 24, "disagree": 0, "too_close_to_tell": 1}, "on_each_pair's_order": {"agree": 285, "disagree": 4, "too_close_to_tell": 11}, "mean_difference": 0.0608, "mean_absolute_difference_as_percent_of_the_mean_size": 8.2, "mean_absolute_difference_in_changes_between_members_as_percent_of_their_mean_size": 8.5}}}, {"quantity": "the threshold at 0 K of dissociative ionisation, in eV", "methods_and_checks": ["A threshold is the least energy that an electron has to bring for the parts at rest, with no barrier or resonance calculated, and a negative one means that the step gives out energy. Single points in PySCF, in a triple-zeta basis with diffuse functions (quadruple zeta for CCSD(T)), on ωB97X-D3(BJ) structures, with a shared spin–orbit shift and, unless the value is vertical, zero-point energy. A member may never have been made. Each ion has the lowest form that any start reached. Other isomers weren't searched for, and may lie lower. The check that follows covers only the members that are marked as within it. On 16 measured thresholds of dissociative ionisation (of halomethanes, three hydrides and three carbonyls), ωB97M-V is off by a mean of 0.25 eV (2.1%), which passes the limit of 3% that was set beforehand, as do its trends."], "members": [{"member": "e⁻ + ScCl2Br → ScCl2⁺ + Br + 2 e⁻", "ωB97M-V": 11.51, "PBE0-D3(BJ)": 11.56, "r²SCAN-D4": 11.58, "B2GP-PLYP-D3(BJ)": 11.68, "CCSD(T)": 11.69}, {"member": "e⁻ + YCl2Br → YCl2⁺ + Br + 2 e⁻", "ωB97M-V": 11.17, "PBE0-D3(BJ)": 11.18, "r²SCAN-D4": 11.22, "B2GP-PLYP-D3(BJ)": 11.24, "CCSD(T)": 11.28}, {"member": "e⁻ + LaCl2Br → LaCl2⁺ + Br + 2 e⁻", "ωB97M-V": 10.54, "PBE0-D3(BJ)": 10.56, "r²SCAN-D4": 10.59, "B2GP-PLYP-D3(BJ)": 10.61, "CCSD(T)": 10.58}, {"member": "e⁻ + ZrCl2Br → ZrCl2⁺ + Br + 2 e⁻", "ωB97M-V": 11.72, "PBE0-D3(BJ)": 11.78, "r²SCAN-D4": 11.85, "B2GP-PLYP-D3(BJ)": 11.89, "CCSD(T)": 11.86}, {"member": "e⁻ + HfCl2Br → HfCl2⁺ + Br + 2 e⁻", "ωB97M-V": 11.94, "PBE0-D3(BJ)": 11.97, "r²SCAN-D4": 12.1, "B2GP-PLYP-D3(BJ)": 12.03, "CCSD(T)": 12.02}, {"member": "e⁻ + TaCl2Br → TaCl2⁺ + Br + 2 e⁻", "note": "The methods disagree on the spin of TaCl2Br: the singlet is lower in ωB97M-V, by up to 0.04 eV. The relaxed TaCl2Br is taken as the triplet in every method.", "ωB97M-V": 11.76, "PBE0-D3(BJ)": 11.82, "r²SCAN-D4": 11.85, "B2GP-PLYP-D3(BJ)": 11.83, "CCSD(T)": 11.81}, {"member": "e⁻ + MoCl2Br → MoCl2⁺ + Br + 2 e⁻", "ωB97M-V": 11.92, "PBE0-D3(BJ)": 11.99, "r²SCAN-D4": 11.98, "B2GP-PLYP-D3(BJ)": 11.98, "CCSD(T)": 11.93}, {"member": "e⁻ + WCl2Br → WCl2⁺ + Br + 2 e⁻", "ωB97M-V": 11.78, "PBE0-D3(BJ)": 11.84, "r²SCAN-D4": 11.83, "B2GP-PLYP-D3(BJ)": 11.83, "CCSD(T)": 11.73}, {"member": "e⁻ + RuCl2Br → RuCl2⁺ + Br + 2 e⁻", "ωB97M-V": 11.52, "PBE0-D3(BJ)": 11.64, "r²SCAN-D4": 11.77, "B2GP-PLYP-D3(BJ)": 11.65, "CCSD(T)": 11.66}, {"member": "e⁻ + CoCl2Br → CoCl2⁺ + Br + 2 e⁻", "ωB97M-V": 11.8, "PBE0-D3(BJ)": 11.81, "r²SCAN-D4": 11.99, "B2GP-PLYP-D3(BJ)": 11.78, "CCSD(T)": 11.89}, {"member": "e⁻ + RhCl2Br → RhCl2⁺ + Br + 2 e⁻", "note": "The methods disagree on the spin of RhCl2Br: the triplet is lower in PBE0-D3(BJ) and r²SCAN-D4, by up to 0.27 eV. The relaxed RhCl2Br is taken as the singlet in every method. The methods disagree on the spin of RhCl2Br: the quintet is lower in r²SCAN-D4, by up to 0.03 eV. The relaxed RhCl2Br is taken as the singlet in every method. Its own record has more doubts.", "ωB97M-V": 11.76, "PBE0-D3(BJ)": 11.58, "r²SCAN-D4": 11.57, "B2GP-PLYP-D3(BJ)": 11.79, "CCSD(T)": 11.77}, {"member": "e⁻ + IrCl2Br → IrCl2⁺ + Br + 2 e⁻", "ωB97M-V": 11.88, "PBE0-D3(BJ)": 11.9, "r²SCAN-D4": 12.01, "B2GP-PLYP-D3(BJ)": 11.99, "CCSD(T)": 11.94}, {"member": "e⁻ + BCl2Br → BCl2⁺ + Br + 2 e⁻", "ωB97M-V": 11.49, "PBE0-D3(BJ)": 11.67, "r²SCAN-D4": 11.65, "B2GP-PLYP-D3(BJ)": 11.52, "CCSD(T)": 11.58}, {"member": "e⁻ + AlCl2Br → AlCl2⁺ + Br + 2 e⁻", "ωB97M-V": 11.97, "PBE0-D3(BJ)": 12.08, "r²SCAN-D4": 12.15, "B2GP-PLYP-D3(BJ)": 12.01, "CCSD(T)": 12.07}, {"member": "e⁻ + GaCl2Br → GaCl2⁺ + Br + 2 e⁻", "ωB97M-V": 11.59, "PBE0-D3(BJ)": 11.69, "r²SCAN-D4": 11.81, "B2GP-PLYP-D3(BJ)": 11.66, "CCSD(T)": 11.7}, {"member": "e⁻ + InCl2Br → InCl2⁺ + Br + 2 e⁻", "ωB97M-V": 11.22, "PBE0-D3(BJ)": 11.28, "r²SCAN-D4": 11.38, "B2GP-PLYP-D3(BJ)": 11.28, "CCSD(T)": 11.31}, {"member": "e⁻ + CCl2Br → CCl2⁺ + Br + 2 e⁻", "ωB97M-V": 11.28, "PBE0-D3(BJ)": 11.43, "r²SCAN-D4": 11.35, "B2GP-PLYP-D3(BJ)": 11.29, "CCSD(T)": 11.36}, {"member": "e⁻ + SiCl2Br → SiCl2⁺ + Br + 2 e⁻", "ωB97M-V": 11.56, "PBE0-D3(BJ)": 11.79, "r²SCAN-D4": 11.81, "B2GP-PLYP-D3(BJ)": 11.67, "CCSD(T)": 11.69}, {"member": "e⁻ + GeCl2Br → GeCl2⁺ + Br + 2 e⁻", "ωB97M-V": 11.39, "PBE0-D3(BJ)": 11.54, "r²SCAN-D4": 11.61, "B2GP-PLYP-D3(BJ)": 11.48, "CCSD(T)": 11.48}, {"member": "e⁻ + SnCl2Br → SnCl2⁺ + Br + 2 e⁻", "ωB97M-V": 11.21, "PBE0-D3(BJ)": 11.29, "r²SCAN-D4": 11.36, "B2GP-PLYP-D3(BJ)": 11.25, "CCSD(T)": 11.26}, {"member": "e⁻ + NCl2Br → NCl2⁺ + Br + 2 e⁻", "ωB97M-V": 10.96, "PBE0-D3(BJ)": 11.03, "r²SCAN-D4": 10.96, "B2GP-PLYP-D3(BJ)": 11.0, "CCSD(T)": 11.04}, {"member": "e⁻ + PCl2Br → PCl2⁺ + Br + 2 e⁻", "ωB97M-V": 11.07, "PBE0-D3(BJ)": 11.31, "r²SCAN-D4": 11.31, "B2GP-PLYP-D3(BJ)": 11.15, "CCSD(T)": 11.15}, {"member": "e⁻ + AsCl2Br → AsCl2⁺ + Br + 2 e⁻", "ωB97M-V": 11.09, "PBE0-D3(BJ)": 11.28, "r²SCAN-D4": 11.3, "B2GP-PLYP-D3(BJ)": 11.16, "CCSD(T)": 11.14}, {"member": "e⁻ + SbCl2Br → SbCl2⁺ + Br + 2 e⁻", "ωB97M-V": 11.02, "PBE0-D3(BJ)": 11.15, "r²SCAN-D4": 11.19, "B2GP-PLYP-D3(BJ)": 11.07, "CCSD(T)": 11.05}], "agreement": {"margin": 0.05, "all methods": {"on_each_member's_sign": {"agree": 24, "disagree": 0}, "on_each_pair's_order": {"agree": 215, "disagree": 9, "too_close_to_tell": 52}}, "PBE0-D3(BJ) against ωB97M-V": {"on_each_member's_sign": {"agree": 24, "disagree": 0}, "on_each_pair's_order": {"agree": 232, "disagree": 6, "too_close_to_tell": 38}, "mean_difference": 0.0842, "mean_absolute_difference_as_percent_of_the_mean_size": 0.9, "mean_absolute_difference_in_changes_between_members_as_percent_of_their_mean_size": 22.0}, "r²SCAN-D4 against ωB97M-V": {"on_each_member's_sign": {"agree": 24, "disagree": 0}, "on_each_pair's_order": {"agree": 227, "disagree": 6, "too_close_to_tell": 43}, "mean_difference": 0.128, "mean_absolute_difference_as_percent_of_the_mean_size": 1.3, "mean_absolute_difference_in_changes_between_members_as_percent_of_their_mean_size": 25.0}, "B2GP-PLYP-D3(BJ) against ωB97M-V": {"on_each_member's_sign": {"agree": 24, "disagree": 0}, "on_each_pair's_order": {"agree": 243, "disagree": 2, "too_close_to_tell": 31}, "mean_difference": 0.0704, "mean_absolute_difference_as_percent_of_the_mean_size": 0.6, "mean_absolute_difference_in_changes_between_members_as_percent_of_their_mean_size": 11.6}, "CCSD(T) against ωB97M-V": {"on_each_member's_sign": {"agree": 24, "disagree": 0}, "on_each_pair's_order": {"agree": 242, "disagree": 1, "too_close_to_tell": 33}, "mean_difference": 0.0767, "mean_absolute_difference_as_percent_of_the_mean_size": 0.7, "mean_absolute_difference_in_changes_between_members_as_percent_of_their_mean_size": 12.9}}}, {"quantity": "the threshold at 0 K of dissociative attachment, with the electron on what remains, in eV", "methods_and_checks": ["A threshold is the least energy that an electron has to bring for the parts at rest, with no barrier or resonance calculated, and a negative one means that the step gives out energy. Single points in PySCF, in a triple-zeta basis with diffuse functions (quadruple zeta for CCSD(T)), on ωB97X-D3(BJ) structures, with a shared spin–orbit shift and, unless the value is vertical, zero-point energy. A member may never have been made. Each ion has the lowest form that any start reached. Other isomers weren't searched for, and may lie lower. Thresholds of attachment aren't checked against measurements."], "members": [{"member": "e⁻ + ScCl2Br → ScCl2⁻ + Br", "note": "In the reference determinant of CCSD(T), ScCl2⁻ is a mixture of spins (⟨S²⟩ is 0.34, against 0.00 for a pure singlet), which makes CCSD(T) less sure.", "ωB97M-V": 2.77, "PBE0-D3(BJ)": 3.05, "r²SCAN-D4": 3.2, "B2GP-PLYP-D3(BJ)": 3.04, "CCSD(T)": 3.01}, {"member": "e⁻ + YCl2Br → YCl2⁻ + Br", "ωB97M-V": 3.02, "PBE0-D3(BJ)": 3.24, "r²SCAN-D4": 3.51, "B2GP-PLYP-D3(BJ)": 3.09, "CCSD(T)": 3.0}, {"member": "e⁻ + LaCl2Br → LaCl2⁻ + Br", "ωB97M-V": 3.4, "PBE0-D3(BJ)": 3.51, "r²SCAN-D4": 3.47, "B2GP-PLYP-D3(BJ)": 3.39, "CCSD(T)": 3.19}, {"member": "e⁻ + ZrCl2Br → ZrCl2⁻ + Br", "ωB97M-V": 2.96, "PBE0-D3(BJ)": 3.29, "r²SCAN-D4": 3.32, "B2GP-PLYP-D3(BJ)": 3.19, "CCSD(T)": 3.02}, {"member": "e⁻ + HfCl2Br → HfCl2⁻ + Br", "ωB97M-V": 3.02, "PBE0-D3(BJ)": 3.29, "r²SCAN-D4": 3.51, "B2GP-PLYP-D3(BJ)": 3.21, "CCSD(T)": 3.06}, {"member": "e⁻ + TaCl2Br → TaCl2⁻ + Br", "note": "The methods disagree on the spin of TaCl2Br: the singlet is lower in ωB97M-V, by up to 0.04 eV. The relaxed TaCl2Br is taken as the triplet in every method. The methods disagree on the spin of TaCl2⁻: the singlet is lower in r²SCAN-D4, by up to 0.10 eV. The relaxed TaCl2⁻ is taken as the triplet in every method.", "ωB97M-V": 2.34, "PBE0-D3(BJ)": 2.72, "r²SCAN-D4": 2.96, "B2GP-PLYP-D3(BJ)": 2.56, "CCSD(T)": 2.37}, {"member": "e⁻ + MoCl2Br → MoCl2⁻ + Br", "ωB97M-V": 0.87, "PBE0-D3(BJ)": 0.97, "r²SCAN-D4": 1.12, "B2GP-PLYP-D3(BJ)": 1.06, "CCSD(T)": 0.86}, {"member": "e⁻ + WCl2Br → WCl2⁻ + Br", "note": "The methods disagree on the spin of WCl2⁻: the sextet is lower in PBE0-D3(BJ) and r²SCAN-D4, by up to 0.41 eV. The relaxed WCl2⁻ is taken as the quartet in every method. The spin–orbit shift, which is only rough for a transition metal's ions, is 0.37 eV for this value.", "ωB97M-V": 1.6, "PBE0-D3(BJ)": 2.04, "r²SCAN-D4": 2.26, "B2GP-PLYP-D3(BJ)": 1.89, "CCSD(T)": 1.68}, {"member": "e⁻ + RuCl2Br → RuCl2⁻ + Br", "ωB97M-V": -1.0, "PBE0-D3(BJ)": -0.48, "r²SCAN-D4": -0.13, "B2GP-PLYP-D3(BJ)": -0.67, "CCSD(T)": -0.77}, {"member": "e⁻ + CoCl2Br → CoCl2⁻ + Br", "note": "In the reference determinant of B2GP-PLYP-D3(BJ), CoCl2⁻ is a mixture of spins (⟨S²⟩ is 2.17, against 2.00 for a pure triplet), which makes B2GP-PLYP-D3(BJ) less sure.", "ωB97M-V": -1.55, "PBE0-D3(BJ)": -1.0, "r²SCAN-D4": -0.49, "B2GP-PLYP-D3(BJ)": -1.54, "CCSD(T)": -1.21}, {"member": "e⁻ + RhCl2Br → RhCl2⁻ + Br", "note": "The methods disagree on the spin of RhCl2Br: the triplet is lower in PBE0-D3(BJ) and r²SCAN-D4, by up to 0.27 eV. The relaxed RhCl2Br is taken as the singlet in every method. The methods disagree on the spin of RhCl2Br: the quintet is lower in r²SCAN-D4, by up to 0.03 eV. The relaxed RhCl2Br is taken as the singlet in every method.", "ωB97M-V": -1.96, "PBE0-D3(BJ)": -1.59, "r²SCAN-D4": -1.29, "B2GP-PLYP-D3(BJ)": -1.58, "CCSD(T)": -1.74}, {"member": "e⁻ + IrCl2Br → IrCl2⁻ + Br", "ωB97M-V": -1.23, "PBE0-D3(BJ)": -0.81, "r²SCAN-D4": -0.59, "B2GP-PLYP-D3(BJ)": -0.96, "CCSD(T)": -1.1}, {"member": "e⁻ + BCl2Br → BCl2⁻ + Br", "ωB97M-V": 2.85, "PBE0-D3(BJ)": 3.07, "r²SCAN-D4": 3.08, "B2GP-PLYP-D3(BJ)": 2.99, "CCSD(T)": 2.8}, {"member": "e⁻ + AlCl2Br → AlCl2⁻ + Br", "ωB97M-V": 1.8, "PBE0-D3(BJ)": 1.92, "r²SCAN-D4": 2.1, "B2GP-PLYP-D3(BJ)": 1.95, "CCSD(T)": 1.9}, {"member": "e⁻ + GaCl2Br → GaCl2⁻ + Br", "ωB97M-V": 0.35, "PBE0-D3(BJ)": 0.54, "r²SCAN-D4": 0.59, "B2GP-PLYP-D3(BJ)": 0.52, "CCSD(T)": 0.48}, {"member": "e⁻ + InCl2Br → InCl2⁻ + Br", "ωB97M-V": -0.18, "PBE0-D3(BJ)": -0.08, "r²SCAN-D4": -0.05, "B2GP-PLYP-D3(BJ)": -0.19, "CCSD(T)": -0.17}, {"member": "e⁻ + CCl2Br → CCl2⁻ + Br", "ωB97M-V": 0.59, "PBE0-D3(BJ)": 0.78, "r²SCAN-D4": 0.67, "B2GP-PLYP-D3(BJ)": 0.64, "CCSD(T)": 0.55}, {"member": "e⁻ + SiCl2Br → SiCl2⁻ + Br", "ωB97M-V": 0.86, "PBE0-D3(BJ)": 1.03, "r²SCAN-D4": 1.13, "B2GP-PLYP-D3(BJ)": 1.0, "CCSD(T)": 0.9}, {"member": "e⁻ + GeCl2Br → GeCl2⁻ + Br", "ωB97M-V": -0.16, "PBE0-D3(BJ)": 0.03, "r²SCAN-D4": 0.09, "B2GP-PLYP-D3(BJ)": -0.03, "CCSD(T)": -0.12}, {"member": "e⁻ + SnCl2Br → SnCl2⁻ + Br", "ωB97M-V": -0.33, "PBE0-D3(BJ)": -0.17, "r²SCAN-D4": -0.11, "B2GP-PLYP-D3(BJ)": -0.28, "CCSD(T)": -0.32}, {"member": "e⁻ + NCl2Br → NCl2⁻ (as loosely held pieces) + Br", "note": "NCl2⁻ has 1 stretched or broken N–Cl bond (4.59 Å). Without the long bond, its pieces are NCl (Hirshfeld charge -0.13) and Cl (Hirshfeld charge -0.87). So this value isn't comparable with an intact ion's.", "ωB97M-V": -1.14, "PBE0-D3(BJ)": -1.1, "r²SCAN-D4": -1.22, "B2GP-PLYP-D3(BJ)": -1.15, "CCSD(T)": -1.07}, {"member": "e⁻ + PCl2Br → PCl2⁻ + Br", "ωB97M-V": 0.95, "PBE0-D3(BJ)": 1.14, "r²SCAN-D4": 1.2, "B2GP-PLYP-D3(BJ)": 1.02, "CCSD(T)": 0.92}, {"member": "e⁻ + AsCl2Br → AsCl2⁻ + Br", "note": "The methods disagree on the spin of AsCl2⁻: the triplet is lower in r²SCAN-D4, by up to 0.04 eV. The relaxed AsCl2⁻ is taken as the singlet in every method.", "ωB97M-V": 0.72, "PBE0-D3(BJ)": 0.95, "r²SCAN-D4": 1.03, "B2GP-PLYP-D3(BJ)": 0.86, "CCSD(T)": 0.74}, {"member": "e⁻ + SbCl2Br → SbCl2⁻ + Br", "note": "The methods disagree on the spin of SbCl2⁻: the triplet is lower in PBE0-D3(BJ) and r²SCAN-D4, by up to 0.10 eV. The relaxed SbCl2⁻ is taken as the singlet in every method.", "ωB97M-V": 0.81, "PBE0-D3(BJ)": 1.03, "r²SCAN-D4": 1.12, "B2GP-PLYP-D3(BJ)": 0.97, "CCSD(T)": 0.88}], "agreement": {"margin": 0.05, "all methods": {"on_each_member's_sign": {"agree": 22, "disagree": 1, "too_close_to_tell": 1}, "on_each_pair's_order": {"agree": 253, "disagree": 8, "too_close_to_tell": 15}}, "PBE0-D3(BJ) against ωB97M-V": {"on_each_member's_sign": {"agree": 23, "disagree": 0, "too_close_to_tell": 1}, "on_each_pair's_order": {"agree": 264, "disagree": 4, "too_close_to_tell": 8}, "mean_difference": 0.25, "mean_absolute_difference_as_percent_of_the_mean_size": 16.5, "mean_absolute_difference_in_changes_between_members_as_percent_of_their_mean_size": 8.1}, "r²SCAN-D4 against ωB97M-V": {"on_each_member's_sign": {"agree": 22, "disagree": 1, "too_close_to_tell": 1}, "on_each_pair's_order": {"agree": 263, "disagree": 5, "too_close_to_tell": 8}, "mean_difference": 0.38, "mean_absolute_difference_as_percent_of_the_mean_size": 25.5, "mean_absolute_difference_in_changes_between_members_as_percent_of_their_mean_size": 15.5}, "B2GP-PLYP-D3(BJ) against ωB97M-V": {"on_each_member's_sign": {"agree": 23, "disagree": 0, "too_close_to_tell": 1}, "on_each_pair's_order": {"agree": 263, "disagree": 2, "too_close_to_tell": 11}, "mean_difference": 0.151, "mean_absolute_difference_as_percent_of_the_mean_size": 10.1, "mean_absolute_difference_in_changes_between_members_as_percent_of_their_mean_size": 6.7}, "CCSD(T) against ωB97M-V": {"on_each_member's_sign": {"agree": 24, "disagree": 0}, "on_each_pair's_order": {"agree": 262, "disagree": 1, "too_close_to_tell": 13}, "mean_difference": 0.0625, "mean_absolute_difference_as_percent_of_the_mean_size": 6.1, "mean_absolute_difference_in_changes_between_members_as_percent_of_their_mean_size": 6.6}}}]}